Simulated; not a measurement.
{"material": "amorphous Ta₅₈La₄₂ oxide", "family": "amorphous high-κ oxides", "design": {"base": "Ta", "second": "La", "second_percent": 42, "third": null, "third_percent": 0, "fourth": null, "fourth_percent": 0, "nitrogen": 0}, "nominal_atomic_percent": {"La": 13.64, "O": 67.53, "Ta": 18.83}, "method": "One cell of this glass, which learned potentials quenched from the melt and DFT then relaxed. One cell's values scatter about the glass's. Springs kept the hot anions from pairing. So fast a quench leaves more disorder than a real glass has, and the composition may really crystallise or unmix. VASP then calculated the cells in r²SCAN+rVV10 at one k-point, without spin. A cell counts as relaxed if no force is over 0.15 eV/Å. A learned potential proposes how the ions follow a strain or a field, and directions in which it slides are pinned. That can leave one cell's modulus a fifth too high. The moduli are Voigt's averages, an upper bound. Neighbours are counted within 1.32 times the cation's usual distance to its three nearest anions, and their means are over the cations. The mean bond length averages each kind of bond's median. The formation energy is from the elements' crystals and molecules, whose runs had their own cutoff and k-meshes, with no correction. The electrons' responses are plain r²SCAN's. The spectrum is of independent electrons on a finer mesh, with the empty bands raised by HSE06's shift. Tauc's line is fitted where α is 30,000 to 200,000 per cm, and no gap is given where it ends well below the cells' lowest transitions. The index is at 633 nm, from ε∞ in a finite field, with that spectrum's dispersion.", "check_against_measurements": {"summary": "Against measurements on dense films and bulk glasses of oxides and oxynitrides, this method's mean error, and its root-mean-square error in a change, were: density 1% low and 5% (45 cases); Young's modulus 18% low and 21% (29 cases); index 1% high and 3% (34 cases); dielectric constant κ 3% low and 37% (76 cases); Tauc gap 13% low and 23% (31 cases, and 1 with no value). Over amorphous materials of all sorts, they were 1% high and 2% for 50 bond lengths, and 1% high and 13% for 53 coordination numbers. No formation energy or thermal conductivity was compared.", "properties": {"density": {"bar": "met", "least_change_taken_as_resolved": "12%"}, "Young's modulus": {"bar": "missed, with an error in a change of 21% (23% among films), against a bar of 11% and 64% for predicting no change", "least_change_taken_as_resolved": "26%"}, "refractive index": {"bar": "missed, with an error in a change of 4.1% among films, against a bar of 3.5% and 19% for predicting no change", "least_change_taken_as_resolved": "7%"}, "dielectric constant κ": {"bar": "missed, with an error in a change of 37% (45% among films), against a bar of 15% and 90% for predicting no change", "least_change_taken_as_resolved": "57%"}, "Tauc gap": {"bar": "missed, with an error in a change of 23%, against a bar of 9% and 39% for predicting no change", "least_change_taken_as_resolved": "26%"}, "mean bond length": {"bar": "missed, with an error in a change of 2.7% among films, against a bar of 2% and 22% for predicting no change", "least_change_taken_as_resolved": "4%"}, "mean coordination number": {"bar": "missed, with an error in a change of 13% (15% among films), against a bar of 10% and 69% for predicting no change", "least_change_taken_as_resolved": "17%"}}}, "known_limit": "In the comparison with measurements, five of nine films with much La or Zr had a calculated κ of 1.6 to 1.8 times the measured one, though two of LaLuO₃ had a third too little. So a rise in κ that comes from adding either may not be real.", "atoms_in_the_cell": {"La": 13, "O": 67, "Ta": 19}, "density_g_per_cm3": 7.264, "youngs_modulus_gpa": 85.373, "mean_coordination": 6.562, "mean_bond_length_angstrom": 2.226, "formation_energy_ev_per_atom": -3.371, "static_dielectric_constant": 19.84, "refractive_index": 2.062, "tauc_gap_ev": 4.959, "bulk_modulus_gpa": 78.893, "shear_modulus_gpa": 32.347, "electronic_dielectric_constant": 4.102, "hse06_gap_between_levels_at_gamma_ev": 4.805, "failures": [], "structure_from_the_learned_potential": {"cubic_cell_side_angstrom": 11.481, "positions_angstrom": {"La": [[5.878, 8.751, 10.281], [3.6, 2.294, 5.038], [5.998, 10.759, 3.011], [5.642, 5.905, 2.079], [0.693, 10.44, 2.834], [1.103, 5.926, 2.336], [7.561, 4.492, 10.184], [9.369, 1.802, 6.59], [2.377, 7.963, 7.552], [6.725, 7.567, 5.239], [2.206, 2.839, 0.171], [10.702, 10.224, 8.214], [3.864, 0.183, 8.337]], "O": [[11.007, 4.19, 2.808], [10.054, 6.454, 2.037], [3.696, 10.056, 10.281], [3.598, 6.561, 9.124], [1.518, 10.062, 0.675], [3.448, 4.31, 10.211], [5.848, 4.477, 3.99], [9.079, 8.492, 4.676], [5.18, 1.611, 3.524], [3.418, 5.246, 1.309], [10.784, 1.119, 8.498], [11.259, 3.442, 7.184], [10.483, 8.986, 1.275], [9.476, 5.43, 9.124], [11.048, 6.995, 10.917], [7.724, 5.355, 0.941], [4.666, 3.589, 6.754], [11.375, 1.464, 2.061], [5.473, 9.911, 8.265], [10.252, 2.033, 4.336], [11.227, 8.023, 3.605], [1.907, 9.611, 4.779], [2.75, 7.043, 3.488], [9.414, 6.626, 6.468], [8.998, 0.605, 0.875], [4.101, 8.199, 5.812], [6.99, 5.668, 6.728], [6.521, 10.055, 5.246], [7.624, 0.998, 3.311], [3.367, 10.045, 2.649], [2.261, 3.63, 7.974], [1.244, 5.183, 11.426], [8.098, 9.422, 1.868], [10.667, 10.241, 10.676], [3.465, 0.846, 0.717], [2.071, 10.31, 7.559], [7.878, 9.971, 10.582], [5.656, 4.451, 8.779], [2.869, 5.66, 6.785], [8.534, 3.186, 2.511], [1.436, 3.608, 5.087], [8.583, 11.117, 7.315], [1.014, 8.791, 9.418], [5.341, 10.058, 0.851], [1.513, 0.988, 4.197], [7.21, 6.734, 9.576], [1.838, 1.419, 7.002], [0.115, 8.542, 6.682], [7.762, 7.001, 3.094], [3.631, 0.172, 5.784], [9.962, 4.265, 11.465], [9.627, 8.255, 8.886], [0.409, 6.049, 5.419], [0.647, 5.812, 8.394], [7.435, 8.454, 7.31], [2.085, 1.349, 9.712], [7.38, 2.901, 5.417], [0.36, 3.425, 9.896], [6.004, 3.447, 1.576], [5.997, 0.754, 7.19], [9.92, 10.907, 3.234], [11.29, 11.305, 6.066], [2.053, 7.586, 0.302], [4.861, 6.932, 0.021], [5.291, 8.282, 3.383], [1.996, 3.283, 2.503], [7.884, 3.188, 8.05]], "Ta": [[1.675, 11.211, 5.919], [8.482, 7.086, 8.185], [0.455, 8.685, 11.131], [9.348, 4.713, 1.646], [0.558, 2.616, 3.497], [3.493, 10.521, 0.616], [6.614, 3.866, 6.848], [9.248, 8.119, 2.781], [11.218, 5.302, 9.986], [3.167, 6.128, 11.165], [6.793, 10.58, 7.026], [9.124, 10.291, 0.369], [6.558, 2.89, 3.223], [3.523, 8.573, 4.07], [10.701, 7.564, 5.462], [0.853, 2.14, 8.532], [3.828, 4.749, 8.333], [9.44, 1.127, 2.778], [1.104, 4.702, 6.638]]}}, "structure_relaxed_by_dft": {"cubic_cell_side_angstrom": 11.302, "positions_angstrom": {"La": [[5.851, 8.531, 10.035], [3.686, 2.625, 4.517], [6.233, 10.406, 2.826], [5.379, 6.037, 2.105], [0.755, 10.271, 2.932], [1.175, 5.806, 2.522], [7.319, 4.233, 10.22], [8.901, 1.72, 6.533], [2.827, 8.13, 7.586], [7.021, 7.467, 5.266], [1.84, 2.62, 0.2], [10.714, 10.118, 8.126], [3.859, 0.406, 8.589]], "O": [[10.701, 4.19, 2.997], [10.263, 6.43, 1.795], [3.627, 9.65, 10.187], [3.554, 6.353, 9.06], [1.657, 10.015, 0.797], [3.096, 4.112, 10.029], [5.476, 3.997, 3.337], [9.004, 8.582, 4.384], [5.008, 1.339, 3.003], [3.428, 5.008, 1.299], [10.1, 1.189, 8.643], [10.81, 3.505, 7.056], [10.508, 8.932, 1.219], [9.276, 5.358, 8.995], [10.899, 7.035, 10.66], [7.312, 5.246, 1.081], [4.493, 3.854, 6.447], [11.207, 1.624, 1.933], [5.022, 9.725, 8.054], [10.074, 1.828, 4.281], [0.008, 8.004, 3.507], [2.45, 9.593, 4.899], [3.054, 6.953, 3.381], [9.291, 7.128, 6.409], [8.78, 0.68, 0.687], [4.448, 7.83, 5.739], [7.077, 5.631, 6.777], [6.259, 9.979, 5.24], [7.518, 0.996, 3.172], [3.674, 9.88, 2.601], [2.052, 3.383, 7.691], [1.123, 5.057, 0.135], [8.051, 8.968, 1.594], [10.651, 10.212, 10.504], [3.546, 0.882, 0.139], [2.122, 10.392, 7.555], [7.821, 9.904, 10.26], [5.364, 4.108, 8.707], [2.614, 5.694, 6.757], [8.399, 3.122, 2.407], [1.36, 3.648, 5.062], [8.499, 10.742, 7.042], [1.202, 8.771, 9.333], [5.495, 10.003, 0.677], [1.513, 0.961, 4.132], [7.07, 6.57, 9.572], [0.41, 0.981, 6.709], [0.562, 8.038, 6.948], [8.218, 6.422, 3.145], [3.314, 0.945, 6.159], [9.599, 4.473, 0.176], [9.473, 8.247, 8.885], [0.21, 6.07, 5.257], [0.584, 5.565, 8.444], [7.11, 8.368, 7.506], [1.689, 1.242, 9.35], [7.057, 2.895, 5.474], [0.088, 3.302, 9.912], [6.165, 2.753, 0.705], [6.038, 0.764, 7.444], [9.73, 10.708, 2.839], [11.256, 9.943, 5.434], [2.015, 7.402, 0.458], [4.7, 6.852, 0.061], [5.607, 8.083, 3.34], [1.975, 3.205, 2.577], [7.719, 3.125, 8.083]], "Ta": [[1.752, 11.214, 5.883], [8.414, 6.968, 8.225], [0.631, 8.613, 11.031], [9.001, 4.931, 1.923], [0.448, 2.686, 3.637], [3.614, 10.403, 0.59], [6.44, 3.878, 6.919], [9.392, 7.987, 2.625], [10.909, 5.241, 10.08], [3.049, 5.909, 11.007], [6.621, 10.336, 7.03], [9.05, 10.173, 0.249], [6.382, 2.57, 2.491], [3.819, 8.447, 4.092], [10.785, 7.961, 5.46], [0.359, 2.169, 8.386], [3.538, 4.567, 8.142], [9.353, 1.188, 2.535], [0.839, 4.864, 6.613]]}}, "run_times": ["melt and quench on the learned potential PET-MAD-S 1.6, 4 runs (98 to 99 atoms): 5,166 to 6,455 s each on 4 vCPUs (Intel Xeon).", "r²SCAN+rVV10 relaxation in VASP, 6 runs (98 to 99 atoms): 537 to 20,572 s each on 16 vCPUs (AMD EPYC, Intel Xeon).", "r²SCAN response to a field in VASP, 4 runs (98 to 99 atoms): 1,926 to 3,980 s each on 16 vCPUs (AMD EPYC).", "r²SCAN+rVV10 force constants in VASP, 4 runs (98 to 99 atoms): 919 to 1,114 s each on 16 vCPUs (AMD EPYC, Intel Xeon).", "r²SCAN+rVV10 elastic constants in VASP, 6 runs (98 to 99 atoms): 1,177 to 3,956 s each on 16 vCPUs (AMD EPYC, Intel Xeon).", "HSE06 levels in VASP, 4 runs (98 to 99 atoms): 301 to 461 s each on 16 vCPUs (AMD EPYC).", "r²SCAN optical spectrum in VASP, 4 runs (98 to 99 atoms): 917 to 1,857 s each on 16 vCPUs (AMD EPYC, Intel Xeon).", "melt and quench on the learned potential PET-MAD-S 1.6 (with VASP's single points, to correct its pressure), 2 runs (98 atoms): 5,837 to 5,846 s each on 4 vCPUs (AMD EPYC)."]}